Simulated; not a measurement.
{"formula": "BaSn2Cl6", "space_group": "C2/m", "property": "Mössbauer parameters", "of": {"nucleus": "119Sn"}, "method": {"name": "r²SCAN+rVV10", "program": "dft", "known_error": "In our tests its isomer shifts missed 27 measured ones by 0.12 mm/s on average, and its splittings were typically a quarter off, and too large for tin(II)."}, "notes": ["The parameters are for atoms at rest. Velocities are for the γ ray of 23.87 keV. The splitting has the sign of eQVzz, for the excited level's tabulated quadrupole moment Q of −132 mb (Stone, IAEA, INDC(NDS)-0833, 2021).", "The isomer shift is against CaSnO₃ or SnO₂, from the density at the nucleus by a straight line that is fitted to the measured shifts of 27 sites. How well it ranks similar crystals hasn't been tested.", "Spin–orbit coupling is left out, which can move the gradients at and beside Sn. In our tests it moved some heavy elements' by next to nothing, and Bi's in Bi₂Se₃ by over half.", "The remaining notes are on the crystal's structure and ground state.", "The gap of a halide in r²SCAN+rVV10 is typically 25 to 35% too narrow, by our tests."], "caution": "The crystal's structure or ground state is in some doubt; see the notes after the results.", "structure": {"cell": {"a": 11.079, "b": 5.437, "c": 9.778, "beta": 114.28}, "sites": [["Ba", "2a", 0, 0, 0], ["Sn", "4i", 0.2201, 0, 0.6545], ["Cl", "4i", 0.0012, 0, 0.6789], ["Cl", "4i", 0.2889, 0, 0.293], ["Cl", "4i", 0.3329, 0, 0.9476]], "relaxed_in": "r²SCAN+rVV10", "starting_structure": "a calculated one from the Alexandria database"}, "values": {"sites": {"Sn": {"isomer_shift_mm_per_s": 3.73, "quadrupole_splitting_mm_per_s": 1.16, "Vzz_1e21_V_per_m2": -14.0, "asymmetry": 0.03, "Vzz_axis": "at 30° to its shortest bond (to Cl)"}}}, "ground_state": {"method": "r²SCAN+rVV10", "program": "dft", "energy_above_hull_meV_per_atom": 49, "magnetic_order": "none"}, "notes_on_the_results": {"notes": ["By Löwdin's projections, Sn's valence shell holds 1.86 s and 1.43 p electrons, of which the p orbital along the axis of Vzz holds 0.57 electrons, and the two across it 0.43 each on average. These counts move charge from anions to cations, so they compare only between sites with like neighbours, and to about 0.03 electron. In our tests an imbalance of under 0.2 electron followed the gradient poorly. In a few test crystals an s electron was worth about +3.6 mm/s of shift, and a p electron −0.4.", "The remaining notes are on the crystal's structure and ground state.", "The crystal's relaxation moved far from the starting structure."]}, "run_times": {"this_property": ["r²SCAN+rVV10 single point with electric field gradients (9 atoms, 192 k-points): 7 s on 16 vCPUs (AMD EPYC).", "r²SCAN+rVV10 single point (9 atoms, 192 k-points): 11 s on 16 vCPUs (Intel Xeon).", "Together these used 4.8 vCPU-minutes."]}}